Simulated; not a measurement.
{"formula": "Mg3InSe4", "space_group": "P-43m", "property": "optical response and colour of a metal", "method": {"name": "r²SCAN+rVV10", "program": "dft", "known_error": "In our tests on 21 metals, its reflectance near 633 nm missed the measured one by 4 percentage points in the median, but by 19 to 28 in copper, TiN and AuAl₂, and in an earlier test by 38 in VN."}, "notes": ["The spectrum is that of independent particles, without local fields or spin–orbit coupling. The free electrons' damping isn't calculated, but taken as 0.1 eV. The transitions between bands are smeared by 0.1 eV, and their lifetimes, which would smooth peaks and dips, are left out.", "A reflectance is a flat surface's at normal incidence, and the colour is that of its mirror reflection in daylight. They and ε are means over polarisations. The film is free-standing and has that mean ε, and the sunlight is AM1.5G. The sphere is far smaller than the wavelength, and a value for a range is a mean over photon energy. The dip is the lowest clear local minimum from 390 to 750 nm, and its place is only rough.", "The lowest plasmon is taken as the first energy at which ε₁ rises through zero with an ε₂ under 2, or under 5 if that zero is sharp. The strongest peak of energy loss can lie far higher."], "values": {"unscreened_plasma_energy_of_free_electrons_eV": 2.3, "lowest_plasmon_eV": 0.93, "interband_onset_eV": 1.44, "width_of_clear_window_above_plasmon_eV": 0.51, "reflectance_percent": {"450 nm": 15, "550 nm": 14, "633 nm": 13, "650 nm": 11}, "permittivity_at_633_nm": {"ε1": 4.2, "ε2": 1.1}, "dip_in_reflectance": {"wavelength_nm": 660, "reflectance_percent": 11}, "interband_ε2": {"0.5 eV": 0.0, "0.75 eV": 0.0, "1 eV": 0.0, "1.25 eV": 0.34, "1.5 eV": 1.3, "2 eV": 1.1, "3 eV": 0.46, "5 eV": 4.1}, "colour_CIELAB": {"L*": 44, "a*": 1, "b*": 0, "C*": 1}, "sunlight_absorbed_by_an_opaque_piece_percent": 80, "daylight_through_a_10_nm_film_percent": 82, "absorption_of_a_small_sphere_in_water_um2_per_um3": {"400 to 700 nm": 4.6, "700 to 1350 nm": 3.4}, "mean_interband_ε2_from_800_to_2500_nm": 0.28}, "structure": {"cell": {"a": 6.064}, "sites": [["Mg", "3c", 0, 0.5, 0.5], ["In", "1a", 0, 0, 0], ["Se", "4e", 0.2634, 0.2634, 0.2634]], "relaxed_in": "r²SCAN+rVV10", "starting_structure": "a calculated one from the Alexandria database"}, "ground_state": {"method": "r²SCAN+rVV10", "program": "dft", "energy_above_hull_meV_per_atom": 148, "magnetic_order": "none"}, "notes_on_the_results": {"notes": ["With the transitions between bands, the lowest plasmon lies at 0.93 eV, where the mean ε₁ rises through zero and ε₂, with the free electrons' part, is 0.65.", "Up to 8 eV, the mean ε₂ of the transitions between bands has 5 peaks, of which the lowest in energy and the most prominent are 2.7 at 1.7 eV, 4.0 at 3.7 eV, 11 at 5.7 eV and 8.5 at 7.4 eV. It first reaches 1 at 1.44 eV. It stays under 1 from the plasmon up to 1.44 eV, which is a clear window of 0.51 eV.", "Between 0.5 and 5 eV, a small sphere of it in water absorbs with its most prominent peak at 0.75 eV, where its cross-section for each volume is 64 μm² per μm³ and ε is −3.4 + 1.2i. The sphere's plasmon needs ε₁ near −3.5 and a small ε₂."]}, "run_times": {"this_property": ["r²SCAN+rVV10 single point with independent-particle optics (8 atoms, 256 k-points, 116 bands, k·p interpolation between the k-points): 61 s on 4 vCPUs (Intel Xeon)."]}}